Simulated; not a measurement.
{"formula": "Mg2PdSn", "space_group": "P4/mmm", "property": "electric field gradients and quadrupole couplings", "method": {"name": "r²SCAN", "program": "our DFT code", "known_error": "In our tests on 74 crystals, 83 quadrupole couplings of various elements lay typically 10% from the measured ones, and within 25% four times in five, though small ones can be far off."}, "notes": ["The gradients are for atoms at rest. Vzz is the tensor's principal value of largest size. A coupling is the size of eQVzz/h, for the isotope's tabulated quadrupole moment Q (Stone, IAEA, INDC(NDS)-0833, 2021).", "Spin–orbit coupling is left out, which can move the gradients at and beside Sn. In our tests it moved some heavy elements' by next to nothing, and Bi's in Bi₂Se₃ by over half.", "The gradient at Pd is what is left of large parts that cancel. In our repeats of gradients over 0.3 × 10²¹ V/m² that passed our other checks, our DFT code's and VASP's sizes differed by over a quarter at 3 of 36 sites of Pd and 12 of 55 of Pt."], "caution": "Some of these results are doubtful; see the notes after them.", "values": {"sites": {"Mg": {"Vzz_1e21_V_per_m2": 0.28, "asymmetry": 0.0, "Vzz_axis": "along c", "isotope": "25Mg", "quadrupole_coupling_size_MHz": 1.36, "highest_NQR_line_MHz": 0.408}, "Pd": {"Vzz_1e21_V_per_m2": 3.55, "asymmetry": 0.0, "isotope": "105Pd", "quadrupole_coupling_size_MHz": 56.7, "highest_NQR_line_MHz": 17.0}, "Sn": {"Vzz_1e21_V_per_m2": -5.76, "asymmetry": 0.0}}}, "structure": {"cell": {"a": 3.21, "c": 7.533}, "sites": [["Mg", "2g", 0, 0, 0.2043], ["Pd", "1c", 0.5, 0.5, 0], ["Sn", "1d", 0.5, 0.5, 0.5]], "relaxed_in": "r²SCAN", "starting_structure": "a calculated one from the Alexandria database"}, "ground_state": {"method": "r²SCAN", "program": "our DFT code", "energy_above_hull_meV_per_atom": 68, "magnetic_order": "none"}, "notes_on_the_results": {"notes": ["At Pd and Sn, a coarser mesh of k-points may change the gradient by up to a quarter, or by 0.04 × 10²¹ V/m² where it is small."]}, "run_times": {"this_property": ["Our DFT code, r²SCAN single point with electric field gradients (4 atoms, 12,500 k-points): 14 s on 16 vCPUs (AMD EPYC).", "Our DFT code, r²SCAN single point with electric field gradients (4 atoms, 5,054 k-points): 21 s on 4 vCPUs (AMD EPYC).", "Together these used 5.1 vCPU-minutes."]}}